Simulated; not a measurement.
{"formula": "ScAl7", "space_group": "Fm-3m", "property": "optical response and colour of a metal", "method": {"name": "r²SCAN", "program": "dft", "known_error": "In our tests on 21 metals, its reflectance near 633 nm missed the measured one by 4 percentage points in the median, but by 19 to 28 in copper, TiN and AuAl₂, and in an earlier test by 38 in VN."}, "notes": ["The spectrum is that of independent particles, without local fields or spin–orbit coupling. The free electrons' damping isn't calculated, but taken as 0.1 eV. The transitions between bands are smeared by 0.1 eV, and their lifetimes, which would smooth peaks and dips, are left out.", "A reflectance is a flat surface's at normal incidence, and the colour is that of its mirror reflection in daylight. They and ε are means over polarisations. The film is free-standing and has that mean ε, and the sunlight is AM1.5G. The sphere is far smaller than the wavelength, and a value for a range is a mean over photon energy.", "The lowest plasmon is taken as the first energy at which ε₁ rises through zero with an ε₂ under 2, or under 5 if that zero is sharp. The strongest peak of energy loss can lie far higher. Over 8 eV ε₁ often grazes zero, so the plasmon can be many eV wide, and another zero could have counted. Its energy hasn't been tested against measurement."], "values": {"unscreened_plasma_energy_of_free_electrons_eV": 7.4, "lowest_plasmon_eV": 15.73, "interband_onset_eV": null, "reflectance_percent": {"450 nm": 74, "550 nm": 76, "633 nm": 77, "650 nm": 78}, "permittivity_at_633_nm": {"ε1": -27, "ε2": 33}, "interband_ε2": {"0.5 eV": 136, "0.75 eV": 59, "1 eV": 42, "1.25 eV": 46, "1.5 eV": 42, "2 eV": 31, "3 eV": 16, "5 eV": 5.6}, "plasmonic_quality_−ε1/ε2_at_633_nm": 0.82, "colour_CIELAB": {"L*": 90, "a*": 0, "b*": 2, "C*": 2}, "sunlight_absorbed_by_an_opaque_piece_percent": 22, "daylight_through_a_10_nm_film_percent": 12, "absorption_of_a_small_sphere_in_water_um2_per_um3": {"400 to 700 nm": 7.9, "700 to 1350 nm": 2.3}, "mean_interband_ε2_from_800_to_2500_nm": 57}, "structure": {"cell": {"a": 8.113}, "sites": [["Sc", "4a", 0, 0, 0], ["Al", "4b", 0.5, 0.5, 0.5], ["Al", "24d", 0, 0.25, 0.25]], "relaxed_in": "r²SCAN", "starting_structure": "a calculated one from the Alexandria database"}, "ground_state": {"method": "r²SCAN", "program": "dft", "energy_above_hull_meV_per_atom": 58, "magnetic_order": "none"}, "notes_on_the_results": {"notes": ["With the transitions between bands, the lowest plasmon lies at 15.73 eV, where the mean ε₁ rises through zero and ε₂, with the free electrons' part, is 0.06.", "The mean ε₂ of the transitions between bands is already over 1 at 0.3 eV, the lowest energy that is looked at, so no onset is given. A clear window, in which it stays under 1 just above the plasmon, is looked for only where the plasmon lies under 5 eV.", "The absorption of a small sphere of it in water has no strong, clear peak between 0.5 and 5 eV, but rises to 47 μm² per μm³ by 5 eV. The sphere's plasmon needs ε₁ near −3.5 and a small ε₂."]}, "run_times": {"this_property": ["r²SCAN single point with independent-particle optics (8 atoms, 432 k-points, 64 bands, k·p interpolation between the k-points): 32 s on 4 vCPUs (AMD EPYC)."]}}